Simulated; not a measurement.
{"material": "amorphous Ge₃₄Te₃₄Se₃₂", "family": "selector and phase-change alloys", "design": {"base": "Te", "second": "Se", "second_percent": 32, "third": "Ge", "third_percent": 34, "fourth": null, "fourth_percent": 0}, "nominal_atomic_percent": {"Ge": 34.0, "Se": 32.0, "Te": 34.0}, "method": "One cell of this glass, which learned potentials quenched from the melt and DFT then relaxed. One cell's values scatter about the glass's. The melts were cooled under a load, which was chosen to bring six trial glasses near their measured densities. So fast a quench leaves more disorder than a real glass has, and the composition may really crystallise or unmix. VASP then calculated the cells in r²SCAN+rVV10 at one k-point, without spin. A cell counts as relaxed if no force is over 0.15 eV/Å. A learned potential proposes how the ions follow a strain or a field, and directions in which it slides are pinned. That can leave one cell's modulus a fifth too high. The moduli are Voigt's averages, an upper bound. Neighbours are counted within 0.4 Å of the sum of their covalent radii but not across four-membered rings, and their means are over the atoms. The mean bond length averages each kind of bond's median. The formation energy is from the elements' crystals and molecules, whose runs had their own cutoff and k-meshes, with no correction. The electrons' responses are plain r²SCAN's. The spectrum is of independent electrons on a finer mesh, with the empty bands raised by HSE06's shift. Tauc's line is fitted where α is 100,000 to 400,000 per cm. The index is at 1550 nm, from that spectrum alone. The index leaves out the defects' absorption, below the Tauc gap or under 0.25 eV in r²SCAN. A nearly gapless cell's index can be a fifth from the others'.", "check_against_measurements": {"summary": "Against measurements on chalcogenide films and glasses, this method's mean error, and its root-mean-square error in a change, were: density 3% low and 4% (32 cases, and 1 with no value); Young's modulus 14% low and 20% (32 cases); index 7% high and 11% (18 cases); dielectric constant κ 4% high and 24% (8 cases, and 2 with no value); Tauc gap 22% low and 29% (27 cases). Over amorphous materials of all sorts, they were 1% high and 2% for 50 bond lengths, and 1% high and 13% for 53 coordination numbers. Between like materials the Tauc gap did no better than predicting no change. There were too few cases to judge dielectric constant κ. No formation energy or thermal conductivity was compared.", "properties": {"density": {"bar": "met", "least_change_taken_as_resolved": "10%"}, "Young's modulus": {"bar": "missed, with an error in a change of 20%, against a bar of 13% and 44% for predicting no change", "least_change_taken_as_resolved": "22%"}, "refractive index": {"bar": "missed, with an error in a change of 11%, against a bar of 3.5% and 22% for predicting no change", "least_change_taken_as_resolved": "13%"}, "mean bond length": {"bar": "missed, with an error in a change of 2.7% among films, against a bar of 2% and 22% for predicting no change", "least_change_taken_as_resolved": "4%"}, "mean coordination number": {"bar": "missed, with an error in a change of 13% (15% among films), against a bar of 10% and 69% for predicting no change", "least_change_taken_as_resolved": "17%"}}, "failed": {"Tauc gap, between like materials": "an error in a change of 29%, against a bar of 9% and 24% for predicting no change"}}, "atoms_in_the_cell": {"Ge": 34, "Se": 32, "Te": 34}, "density_g_per_cm3": 4.897, "youngs_modulus_gpa": 23.198, "mean_coordination": 2.66, "mean_bond_length_angstrom": 2.524, "formation_energy_ev_per_atom": -0.061, "bulk_modulus_gpa": 16.661, "shear_modulus_gpa": 9.148, "failures": [], "structure_from_the_learned_potential": {"cubic_cell_side_angstrom": 14.627, "positions_angstrom": {"Ge": [[7.541, 7.5, 10.874], [0.59, 0.051, 6.614], [0.904, 6.452, 9.413], [4.348, 8.284, 1.287], [13.062, 6.212, 9.004], [0.689, 11.961, 12.741], [0.83, 8.943, 0.365], [6.7, 0.716, 2.496], [4.466, 6.139, 12.206], [13.725, 5.852, 1.551], [10.279, 14.403, 12.762], [2.102, 8.968, 11.784], [8.257, 11.452, 10.893], [1.761, 9.507, 3.637], [7.264, 12.691, 14.212], [14.084, 0.058, 13.719], [7.92, 3.106, 7.99], [12.472, 6.705, 4.935], [6.749, 6.13, 7.114], [9.413, 0.014, 3.82], [11.763, 5.388, 12.771], [11.977, 13.578, 5.215], [14.343, 11.253, 6.603], [14.556, 2.549, 14.063], [0.008, 3.454, 7.423], [3.093, 1.422, 8.401], [2.872, 10.904, 6.705], [9.018, 0.467, 9.448], [3.835, 4.481, 6.632], [8.881, 6.713, 4.168], [8.159, 5.007, 13.499], [3.362, 1.433, 1.103], [5.446, 9.505, 4.738], [2.501, 2.361, 4.47]], "Se": [[13.94, 13.541, 11.596], [14.535, 6.529, 3.78], [14.443, 9.898, 2.263], [1.294, 8.774, 9.433], [7.714, 7.934, 5.848], [8.919, 0.66, 1.604], [4.182, 3.435, 8.85], [12.492, 3.993, 8.308], [5.18, 7.963, 10.88], [1.343, 5.456, 7.193], [3.528, 14.324, 9.909], [11.986, 4.471, 4.488], [3.003, 9.97, 0.293], [12.343, 7.65, 7.16], [6.617, 3.959, 6.035], [1.945, 0.545, 2.77], [10.99, 0.85, 10.795], [0.937, 6.579, 0.179], [3.203, 0.526, 6.167], [1.35, 12.284, 8.012], [2.59, 11.422, 11.506], [8.652, 12.782, 8.953], [4.79, 6.337, 14.618], [9.749, 1.593, 7.458], [0.788, 13.048, 0.226], [4.52, 6.692, 7.501], [7.344, 0.667, 4.803], [0.75, 1.783, 8.954], [0.01, 2.418, 5.28], [14.314, 9.726, 13.0], [9.897, 3.952, 12.275], [11.496, 1.076, 4.277]], "Te": [[6.048, 4.066, 12.24], [2.917, 1.438, 11.894], [3.368, 11.567, 4.163], [2.008, 5.297, 11.505], [6.566, 11.72, 5.957], [13.323, 3.257, 1.604], [6.083, 11.348, 12.313], [14.342, 12.788, 4.409], [6.687, 1.571, 9.649], [11.581, 6.85, 0.401], [9.976, 12.163, 4.369], [9.502, 4.307, 5.044], [8.581, 4.149, 1.303], [10.893, 8.284, 3.622], [3.179, 7.321, 3.389], [11.745, 0.092, 0.237], [1.032, 8.974, 6.129], [8.446, 5.571, 9.078], [13.574, 3.645, 11.92], [7.764, 0.349, 13.046], [4.192, 14.464, 13.818], [12.076, 10.966, 7.809], [5.339, 2.846, 2.012], [10.493, 11.71, 12.418], [8.551, 9.385, 9.364], [7.367, 6.525, 2.091], [9.396, 11.258, 0.24], [11.69, 7.268, 10.928], [8.421, 7.615, 13.332], [6.421, 9.639, 2.152], [12.206, 13.761, 7.809], [5.766, 12.987, 1.744], [2.382, 3.411, 14.312], [5.129, 10.537, 7.966]]}}, "structure_relaxed_by_dft": {"cubic_cell_side_angstrom": 14.683, "positions_angstrom": {"Ge": [[7.511, 7.57, 10.836], [0.718, 14.604, 6.782], [0.942, 6.452, 9.272], [4.229, 8.339, 1.164], [13.148, 6.157, 8.965], [0.716, 11.919, 12.694], [0.685, 8.914, 0.202], [6.671, 0.736, 2.624], [4.454, 6.198, 12.222], [13.787, 5.741, 1.432], [10.329, 14.499, 12.904], [2.126, 8.986, 11.567], [8.296, 11.537, 10.878], [1.666, 10.173, 3.324], [7.205, 12.793, 14.314], [14.152, 14.631, 13.762], [8.144, 3.12, 7.913], [12.617, 6.691, 4.913], [6.835, 6.184, 7.152], [9.384, 0.026, 3.99], [11.811, 5.267, 12.766], [12.081, 13.722, 5.321], [14.54, 11.247, 6.548], [14.573, 2.439, 14.071], [0.036, 3.429, 7.408], [3.202, 1.529, 8.428], [2.97, 10.312, 7.25], [9.153, 0.438, 9.48], [4.052, 4.432, 6.487], [8.977, 6.748, 4.226], [8.142, 5.045, 13.533], [3.31, 1.419, 1.15], [5.22, 9.343, 4.607], [2.36, 2.366, 4.473]], "Se": [[14.018, 13.562, 11.62], [14.608, 6.423, 3.597], [14.207, 9.786, 1.995], [1.255, 8.798, 9.214], [8.004, 7.956, 6.018], [8.919, 0.794, 1.799], [4.338, 3.533, 8.816], [12.573, 3.935, 8.289], [5.109, 8.018, 10.854], [1.35, 5.414, 7.091], [3.55, 14.466, 9.973], [12.079, 4.474, 4.448], [2.875, 9.926, 0.037], [12.347, 7.579, 7.166], [6.684, 4.12, 5.902], [1.885, 0.484, 2.777], [11.062, 0.858, 10.929], [1.034, 6.548, 0.193], [3.312, 0.647, 6.196], [1.41, 12.172, 8.074], [2.6, 11.467, 11.389], [9.009, 12.785, 8.983], [4.735, 6.343, 14.646], [9.945, 1.445, 7.503], [0.801, 12.96, 0.156], [4.556, 6.769, 7.242], [7.261, 0.604, 4.953], [0.849, 1.848, 8.997], [14.582, 2.215, 5.372], [14.394, 9.659, 12.775], [9.878, 3.883, 12.371], [11.494, 1.101, 4.315]], "Te": [[5.972, 4.067, 12.352], [2.955, 1.512, 11.942], [3.959, 11.815, 4.98], [2.018, 5.407, 11.466], [6.033, 12.353, 6.865], [13.106, 3.17, 1.396], [6.03, 11.753, 12.142], [14.453, 12.932, 4.48], [6.832, 1.528, 9.585], [11.714, 6.827, 0.258], [9.994, 12.289, 4.731], [9.598, 4.3, 4.981], [8.619, 4.25, 1.288], [11.004, 8.279, 3.633], [3.138, 7.802, 3.472], [11.84, 14.645, 0.333], [0.683, 9.041, 5.558], [8.309, 5.506, 9.263], [13.642, 3.56, 11.909], [7.854, 0.44, 13.249], [4.231, 14.579, 13.9], [12.254, 11.068, 7.751], [5.208, 2.84, 2.228], [10.44, 11.806, 12.526], [8.795, 9.404, 9.547], [7.4, 6.62, 2.146], [9.308, 11.33, 0.287], [11.708, 7.128, 10.89], [8.418, 7.637, 13.307], [6.254, 9.72, 2.038], [12.441, 13.83, 7.915], [5.754, 13.046, 1.866], [2.285, 3.406, 14.472], [5.145, 10.718, 8.922]]}}, "run_times": ["melt and quench on a learned NEP in LAMMPS, and an anneal on PET-MAD-S 1.6, 6 runs (100 atoms): 737 to 797 s each on 4 vCPUs (AMD EPYC, Intel Xeon).", "r²SCAN+rVV10 relaxation in VASP, 6 runs (100 atoms): 441 to 1,027 s each on 16 vCPUs (AMD EPYC, Intel Xeon).", "r²SCAN response to a field in VASP, 4 runs (100 atoms): 1,530 to 5,003 s each on 16 vCPUs (AMD EPYC).", "r²SCAN+rVV10 force constants in VASP, 4 runs (100 atoms): 377 to 826 s each on 16 vCPUs (AMD EPYC, Intel Xeon).", "r²SCAN+rVV10 elastic constants in VASP, 6 runs (100 atoms): 749 to 1,202 s each on 16 vCPUs (AMD EPYC, Intel Xeon).", "HSE06 levels in VASP, 4 runs (100 atoms): 156 to 268 s each on 16 vCPUs (AMD EPYC, Intel Xeon).", "r²SCAN optical spectrum in VASP, 4 runs (100 atoms): 415 to 913 s each on 16 vCPUs (AMD EPYC, Intel Xeon)."]}